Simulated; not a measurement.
{"formula": "Co2PoO3Cl2", "space_group": "P2_1/m", "property": "band gap", "method": {"name": "HSE06, without phonons or spin–orbit coupling, but for the values that name the coupling", "program": "dft", "known_error": "In our tests on 44 magnetic insulators of 3d metals, HSE06 missed the measured gap, mostly an edge of absorption, by 0.7 eV on average, and was usually too wide."}, "notes": ["Whether the gap is direct is judged in the zone of the magnetic cell, which is twice as large as the crystal's primitive cell and folds its bands.", "Excitations within a partly filled d shell can absorb light far below this gap.", "That is with the moments along c, and is only an estimate, since a magnet's band edges may be other states in the two methods.", "The remaining notes are on the crystal's structure and ground state.", "Nearly all the compounds of Po from which the hull is built are copies of like elements' compounds, so a missing competing phase is likelier than usual.", "r²SCAN+U+rVV10 can choose the wrong magnetic order, or give one to a crystal that really has none."], "caution": "The crystal's structure or ground state is in some doubt; see the notes after the results.", "structure": {"cell": {"a": 5.112, "b": 6.791, "c": 8.021, "beta": 105.48}, "sites": [["Co", "2a", 0, 0, 0], ["Co", "2e", 0.2695, 0.25, 0.8055], ["Po", "2e", 0.6012, 0.25, 0.2697], ["O", "2e", 0.2452, 0.25, 0.0727], ["O", "4f", 0.2408, 0.5341, 0.8395], ["Cl", "2e", 0.1676, 0.25, 0.4935], ["Cl", "2e", 0.7427, 0.25, 0.7855]], "relaxed_in": "r²SCAN+U+rVV10 (U = 2.3 eV on Co)", "starting_structure": "a guess, made by putting other elements into another crystal's structure, with its cell estimated from like compounds, by learned potentials and a fit to DFT's volumes"}, "values": {"band_gap_eV": 3.99, "gap_type": "indirect", "least_direct_gap_eV": 4.07, "band_gap_with_spin_orbit_eV": 3.55, "sizes_of_the_largest_moments_within_atomic_spheres_μB": {"Co": 2.58}}, "ground_state": {"method": "r²SCAN+U+rVV10", "program": "dft", "energy_above_hull_meV_per_atom": 12, "band_gap_eV": 3.03, "band_gap_with_spin_orbit_eV": 2.59, "magnetic_order": "antiferromagnetic"}, "notes_on_the_results": {"notes": ["The gap with spin–orbit coupling is HSE06's, less the 0.44 eV that the coupling takes from the gap in r²SCAN+U+rVV10 on this structure.", "The remaining notes are on the crystal's structure and ground state.", "The ground state's band edges weren't searched for again with spin–orbit coupling, so its gap with that may be too wide."]}, "run_times": {"this_property": ["HSE06 single point with band energies (32 atoms, 12 k-points, bands at 8 k-points, spin-polarised): 3.8 min on 32 vCPUs (Intel Xeon)."]}}